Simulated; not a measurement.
{"formula": "AlF3", "space_group": "R-3c", "property": "Seebeck coefficient against doping and temperature", "of": {"carriers": "electrons"}, "method": {"name": "Boltzmann equation at a constant relaxation time, on r²SCAN's bands with spin–orbit coupling", "program": "The DFT code and BoltzTraP2 26.3.1", "known_error": "In our only tests with gaps over 1 eV in r²SCAN, on three oxides and TiCoSb, whose gaps reach 2.2 eV, it fell short of all 14 measured coefficients, typically by a third."}, "notes": ["BoltzTraP2 interpolated the bands from 93 k-points that symmetry leaves distinct, and misses further points near the edges by about 1 meV.", "Each mass is that of one parabolic band with as many electrons and the same conductivity or Seebeck coefficient.", "The values without an axis are for grains of all orientations side by side.", "While one sign of carrier conducts, the coefficient depends on how the relaxation time changes with energy, and not on its length. The second set of values has scattering in proportion to the density of states, which in doped crystals missed measurements by more, nearly always falling short, and sometimes had the wrong sign.", "The highest power factor is sought among the dopings of 10¹⁷ to 10²¹ per cm³ that give the coefficient the carriers' own sign, and leave the Fermi level within 0.5 eV of the gap.", "Doping only moves the Fermi level in the static crystal's bands, which is crude at 10²¹ per cm³. Phonon drag and polarons are left out, and whether the crystal can be so doped or so heated isn't calculated.", "The remaining notes are on the crystal's structure and ground state.", "The gap of a halide in r²SCAN is typically 25 to 35% too narrow, by our tests."], "caution": "Some of these results are doubtful; see the notes after them.", "values": {"net_doping_per_cm3": [1e+18, 1e+19, 1e+20, 1e+21], "seebeck_coefficient_microvolt_per_K": {"300 K": [-416, -224, -74, null], "600 K": [-506, -310, -133, null], "900 K": [-559, -362, -176, null]}, "seebeck_coefficient_with_scattering_by_density_of_states_microvolt_per_K": {"300 K": [-368, -182, -51, null], "600 K": [-459, -265, -98, null], "900 K": [-512, -316, -136, null]}, "seebeck_coefficient_by_axis_microvolt_per_K": {"a": {"300 K": [-416, -224, -74, null], "600 K": [-506, -310, -133, null], "900 K": [-559, -362, -176, null]}, "c": {"300 K": [-416, -225, -74, null], "600 K": [-506, -310, -133, null], "900 K": [-559, -362, -176, null]}}, "conductivity_over_relaxation_time_1e18_per_ohm_m_s": {"300 K": [0.051, 0.51, 5.0, null], "600 K": [0.05, 0.5, 4.9, null], "900 K": [0.049, 0.49, 4.9, null]}, "conductivity_over_relaxation_time_by_axis_1e18_per_ohm_m_s": {"a": {"300 K": [0.051, 0.51, 5.0, null], "600 K": [0.05, 0.5, 4.9, null], "900 K": [0.049, 0.49, 4.9, null]}, "c": {"300 K": [0.051, 0.51, 5.0, null], "600 K": [0.05, 0.5, 5.0, null], "900 K": [0.05, 0.5, 4.9, null]}}, "fermi_level_above_the_conduction_band_bottom_eV": {"300 K": [-0.06, 0.01, 0.14, null], "600 K": [-0.17, -0.05, 0.12, null], "900 K": [-0.31, -0.13, 0.1, null]}, "conductivity_mass_in_electron_masses": {"300 K": [0.55, 0.56, 0.57, null], "600 K": [0.56, 0.56, 0.57, null], "900 K": [0.57, 0.57, 0.58, null]}, "seebeck_mass_in_electron_masses": {"300 K": [0.55, 0.55, 0.55, null], "600 K": [0.55, 0.55, 0.56, null], "900 K": [0.55, 0.56, 0.56, null]}, "highest_power_factor_over_relaxation_time_1e10_W_per_m_K2_s": {"300 K": 3.1, "600 K": 8.7, "900 K": 16}, "doping_at_that_power_factor_per_cm3": {"300 K": 4e+19, "600 K": 1e+20, "900 K": 2e+20}, "seebeck_coefficient_at_that_power_factor_microvolt_per_K": {"300 K": -129, "600 K": -130, "900 K": -131}, "gap_of_these_bands_eV": 9.07}, "structure": {"cell": {"a": 4.883, "c": 12.482}, "sites": [["Al", "6b", 0, 0, 0], ["F", "18e", 0.4134, 0, 0.25]], "relaxed_in": "r²SCAN", "starting_structure": "a measured one from the Crystallography Open Database"}, "ground_state": {"method": "r²SCAN", "program": "dft", "energy_above_hull_meV_per_atom": 0, "magnetic_order": "none"}, "notes_on_the_results": {"notes": ["The bands have a gap of 9.07 eV, against a gap of 9.08 eV without spin–orbit coupling.", "Within 0.3 eV of their bottom, the conduction bands have minima at Γ (one valley).", "A null Seebeck coefficient at one doping is where the Fermi level would lie over 0.5 eV beyond the gap, which wasn't calculated."]}, "run_times": {"this_property": ["r²SCAN+SOC single point with band energies, 2 runs (8 atoms, 5×5×5 k-mesh): 4 s (bands at 50 k-points) and 5 s (bands at 49 k-points) on 16 vCPUs (AMD EPYC).", "r²SCAN+SOC single point with band energies (8 atoms, 5×5×5 k-mesh, bands at 18 k-points): 19 s on 4 vCPUs (AMD EPYC).", "BoltzTraP2, band interpolation and Boltzmann transport (8 atoms, 10 bands, 93 irreducible k-points): 12 s on 4 vCPUs (AMD EPYC).", "BoltzTraP2, band interpolation and search for valleys (8 atoms, 10 bands, 93 irreducible k-points): 4 s on 4 vCPUs (AMD EPYC).", "Together these used 4.7 vCPU-minutes."]}}